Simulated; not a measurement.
{"formula": "AgMgInF6", "space_group": "P4_2nm", "property": "Seebeck coefficient against doping and temperature", "of": {"carriers": "holes"}, "method": {"name": "Boltzmann equation at a constant relaxation time, on r²SCAN's bands with spin–orbit coupling", "program": "The DFT code and BoltzTraP2 26.3.1", "known_error": "In our only tests with gaps over 1 eV in r²SCAN, on three oxides and TiCoSb, whose gaps reach 2.2 eV, it fell short of all 14 measured coefficients, typically by a third. Our checks add no k-points between the lines that a note describes, so a value can occasionally be off by several times what they show, above all where many bands cross near an edge, as in a supercell."}, "notes": ["Each mass is that of one parabolic band with as many holes and the same conductivity or Seebeck coefficient.", "While one sign of carrier conducts, the coefficient depends on how the relaxation time changes with energy, and not on its length. The second set of values has scattering in proportion to the density of states, which in doped crystals missed measurements by more, nearly always falling short, and sometimes had the wrong sign.", "Doping only moves the Fermi level in the static crystal's bands, which is crude at 10²¹ per cm³. Phonon drag and polarons are left out, and whether the crystal can be so doped or so heated isn't calculated.", "The remaining notes are on the crystal's structure and ground state.", "r²SCAN puts Cu's and Ag's filled d levels too high, so such a compound's gap is typically 1 to 2 eV too narrow, and can close."], "caution": "Some of these results are doubtful; see the notes after them.", "values": {"net_doping_per_cm3": [1e+18, 1e+19, 1e+20, 1e+21], "seebeck_coefficient_microvolt_per_K": {"300 K": [817, 619, 420, 217], "600 K": [834, 636, 437, 234], "900 K": [839, 641, 442, 239]}, "seebeck_coefficient_with_scattering_by_density_of_states_microvolt_per_K": {"300 K": [844, 645, 446, 243], "600 K": [849, 650, 451, 247], "900 K": [846, 649, 450, 247]}, "seebeck_coefficient_by_axis_microvolt_per_K": {"a": {"300 K": [818, 619, 420, 217], "600 K": [834, 636, 437, 234], "900 K": [839, 641, 442, 239]}, "c": {"300 K": [734, 536, 337, 131], "600 K": [776, 578, 379, 177], "900 K": [814, 621, 423, 226]}}, "conductivity_over_relaxation_time_1e18_per_ohm_m_s": {"300 K": [0.0055, 0.055, 0.55, 5.5], "600 K": [0.0047, 0.047, 0.47, 4.6], "900 K": [0.0037, 0.037, 0.37, 3.6]}, "conductivity_over_relaxation_time_by_axis_1e18_per_ohm_m_s": {"a": {"300 K": [0.0083, 0.083, 0.83, 8.2], "600 K": [0.007, 0.07, 0.7, 6.8], "900 K": [0.0056, 0.056, 0.56, 5.4]}, "c": {"300 K": [6.7e-05, 0.00067, 0.0065, 0.052], "600 K": [3.1e-05, 0.00031, 0.0031, 0.027], "900 K": [2.1e-05, 0.00021, 0.0021, 0.019]}}, "fermi_level_below_the_valence_band_top_eV": {"300 K": [-0.2, -0.14, -0.08, -0.01], "600 K": [-0.43, -0.31, -0.19, -0.06], "900 K": [-0.67, -0.49, -0.31, -0.12]}, "conductivity_mass_in_electron_masses": {"300 K": [5.1, 5.1, 5.1, 5.1], "600 K": [6.0, 6.0, 6.0, 6.2], "900 K": [7.5, 7.5, 7.6, 7.9]}, "seebeck_mass_in_electron_masses": {"300 K": [12, 12, 12, 11], "600 K": [7.0, 7.0, 6.9, 6.4], "900 K": [4.9, 4.9, 4.8, 4.5]}, "highest_power_factor_over_relaxation_time_1e10_W_per_m_K2_s": {"300 K": 26, "600 K": 25, "900 K": 21}, "doping_at_that_power_factor_per_cm3": {"300 K": 1e+21, "600 K": 1e+21, "900 K": 1e+21}, "seebeck_coefficient_at_that_power_factor_microvolt_per_K": {"300 K": 217, "600 K": 234, "900 K": 239}, "gap_of_these_bands_eV": 2.05}, "structure": {"cell": {"a": 5.036, "c": 9.84}, "sites": [["Ag", "2a", 0, 0, 0], ["Mg", "2a", 0, 0, 0.3309], ["In", "2a", 0, 0, 0.6697], ["F", "4c", 0.1721, 0.1721, 0.4954], ["F", "4c", 0.2102, 0.2102, 0.1954], ["F", "4c", 0.2222, 0.2222, 0.8083]], "relaxed_in": "r²SCAN", "starting_structure": "a calculated one from the Alexandria database"}, "ground_state": {"method": "r²SCAN", "program": "dft", "energy_above_hull_meV_per_atom": 39, "magnetic_order": "none"}, "notes_on_the_results": {"notes": ["The holes are so heavy that they may hop rather than move in bands, which the calculation assumes.", "The bands have a gap of 2.05 eV, against a gap of 2.11 eV without spin–orbit coupling.", "Within 0.3 eV of their top, the valence bands have maxima at R (one valley, in one spin–orbit branch) and at R (2 valleys, shared by 3 bands of one spin). Valleys with a barrier of under 15 meV between them count as one. Where the coupling parts the spins, a valley that is named for a point may lie beside it. Where two bands cross, the interpolation can make the crossing look like a valley.", "The sums count the calculated bands' states within 1.2 eV of the band edges, with BoltzTraP2's limit on the Fermi function's argument (fd._FD_XMAX) set to 60. For the second set, our script finds the mean squared velocity at each energy in bins of 0.005 meV, on up to eight randomly shifted k-meshes.", "BoltzTraP2 interpolated the bands from 468 k-points that symmetry leaves distinct, and misses further points near the edges by about 1 meV. The crystal's lattice planes lie up to 9.8 Å apart, so each k-point near a band edge was put on a line of 16 across the zone, at right angles to those planes. As a check, the sums were repeated with lines of half as many, and with a Fourier series that is smoother from one line to the next, each time with other random shifts. That changes the given tables of Seebeck coefficients and conductivities by 4% or less, with a coefficient's size taken as at least 86 μV/K and at most 500.", "The values without an axis are for grains of all orientations side by side. It can conduct under 5% as well along c as it does at best, so the coefficient there is of little use.", "The highest power factor is sought among the dopings of 10¹⁷ to 10²¹ per cm³ that give the coefficient the carriers' own sign, and leave the Fermi level within 0.5 eV of the gap. At 300, 600 and 900 K it is still rising at one of those limits."]}, "run_times": {"this_property": ["r²SCAN+SOC single point with band energies, 3 runs (18 atoms, 75 k-points): from 23 s (bands at 17 k-points) to 1.7 min (bands at 126 k-points) on 16 vCPUs (Intel Xeon), summing to 2.5 min.", "r²SCAN+SOC single point with band energies, 2 runs (18 atoms, 75 k-points): 3.4 min (bands at 173 k-points) and 7.3 min (bands at 172 k-points) on 16 vCPUs (Intel Xeon).", "BoltzTraP2, band interpolation and Boltzmann transport, 3 runs (18 atoms, 20 bands): from 29 s (256 irreducible k-points) to 31 s (468 irreducible k-points) on 4 vCPUs (AMD EPYC), summing to 90 s.", "BoltzTraP2, band interpolation and search for valleys (18 atoms, 20 bands, 129 irreducible k-points): 2 s on 4 vCPUs (Intel Xeon).", "Together these used 3.6 vCPU-hours."]}}